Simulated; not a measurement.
{"formula": "LuAlB4", "space_group": "Cmmm", "property": "Seebeck coefficient against doping and temperature", "of": {"carriers": "electrons"}, "method": {"name": "Boltzmann equation at a constant relaxation time, on HSE06's bands with spin–orbit coupling, as our own script fitted them to its levels and r²SCAN's", "program": "The DFT code and BoltzTraP2 26.3.1", "known_error": "In our tests on five undoped semimetals at 300 K, it had the wrong sign in two, and missed the measured coefficients by 8 to 79 μV/K, while it gave another, Fe₂VAl, a false gap of about 1 eV. In later tests with the DFT code on ScAs and WSi₂, whose bands overlap by over 1 eV, it had the right signs, and missed their small coefficients by up to 7 μV/K. Our only test on a doped crystal whose bands overlap by over 0.1 eV in r²SCAN was Cu₃SbSe₄, which is really a semiconductor, and there it missed measured coefficients by up to 370 μV/K."}, "notes": ["Each mass is that of one parabolic band with as many electrons and the same conductivity or Seebeck coefficient. Those are of the electrons alone, and count the undoped crystal's own among them.", "The values without an axis are for grains of all orientations side by side.", "While one sign of carrier conducts, the coefficient depends on how the relaxation time changes with energy, and not on its length. The second set of values has scattering in proportion to the density of states, which in doped crystals missed measurements by more, nearly always falling short, and sometimes had the wrong sign. Among undoped semimetals it had the measured sign in CoSi, NbP, NbAs, TaAs and ScAs, but on r²SCAN's bands not in Fe₂VAl.", "Doping only moves the Fermi level in the static crystal's bands, which is crude at 10²¹ per cm³. Phonon drag and polarons are left out, and whether the crystal can be so doped or so heated isn't calculated."], "caution": "Some of these results are doubtful; see the notes after them.", "structure": {"cell": {"a": 7.262, "b": 9.248, "c": 3.49}, "sites": [["Lu", "4i", 0, 0.1998, 0], ["Al", "4g", 0.3198, 0, 0], ["B", "4h", 0.1209, 0, 0.5], ["B", "4j", 0, 0.4071, 0.5], ["B", "8q", 0.223, 0.3401, 0.5]], "relaxed_in": "r²SCAN", "starting_structure": "a measured one from the Crystallography Open Database"}, "values": {"seebeck_coefficient_microvolt_per_K": null}, "ground_state": {"method": "r²SCAN", "program": "dft", "energy_above_hull_meV_per_atom": 0, "magnetic_order": "none"}, "notes_on_the_results": {"notes": ["The fit to HSE06's levels misses by more than our check allows. The interpolation misses further points by about 28 meV, which is more than our check allows. So the figures are only a guide, and aren't counted as this crystal's values.", "The bands are r²SCAN's, corrected by a fit to HSE06's own levels at 85 k-points. Near the edges the fit misses a point that is left out of it by about 75 meV, on average.", "The bands have an overlap of 1.80 eV, against an overlap of 1.69 eV in r²SCAN with spin–orbit coupling. A narrow gap or an overlap can change much with the method, and these results with it. HSE06 was made self-consistent on a thin k-mesh, which can widen a narrow gap by about 0.05 eV.", "Within 0.3 eV of their bottom, the conduction bands have minima at a point near k = (0, 0.81, 0.5) (2 valleys). Here k is in the reciprocal axes of the conventional cell. Valleys with a barrier of under 15 meV between them count as one.", "BoltzTraP2 interpolated the bands from 851 k-points that symmetry leaves distinct, and misses further points in and around the overlap by about 28 meV.", "If the real crystal has a gap, even HSE06 may leave it too narrow or closed, since the structure was relaxed without one, which can move the bonds that set it.", "The undoped crystal's own electrons and holes change the coefficient by 10 μV/K or more up to 10²⁰ per cm³ at 300 K, up to 10²¹ at 600 K and up to 10²¹ at 900 K, and the second set's often at heavier doping and lower temperature too. Those values, of which some even have their sign reversed, hang on the overlap, and on giving electrons and holes the same relaxation time.", "The undoped values hang on the overlap, and the coefficient above all on the assumption that electrons and holes have the same relaxation time.", "The highest power factor is sought among the dopings of 10¹⁷ to 10²¹ per cm³ that give the coefficient the carriers' own sign, and leave the Fermi level within 0.5 eV of the overlap. At 300 and 600 K it is still rising at one of those limits. At 900 K there is no such doping. At 300 and 600 K its coefficient is under 100 μV/K in size, so the carriers' own conduction of heat would leave a poor thermoelectric."]}, "run_times": {"this_property": ["r²SCAN+SOC single point with band energies, 11 runs (12 atoms, 432 k-points): from 14 s (bands at 12 k-points) to 26 s (bands at 133 k-points) on 16 vCPUs (AMD EPYC), summing to 3.9 min.", "Gaussian-process model of a hybrid's correction to the bands, 5 runs: 1 to 2 s each on 4 vCPUs (AMD EPYC), summing to 9 s.", "HSE06+SOC single point with band energies, 4 runs (12 atoms, 45 k-points, light settings): from 34 s to 50 s (both of those: bands at 17 k-points) on 16 vCPUs (AMD EPYC), summing to 2.9 min.", "BoltzTraP2, band interpolation and Boltzmann transport (12 atoms, 9 bands, 851 irreducible k-points): 40 s on 4 vCPUs (AMD EPYC).", "BoltzTraP2, band interpolation and search for valleys (12 atoms, 9 bands, 851 irreducible k-points): 31 s on 4 vCPUs (AMD EPYC).", "Together these used 1.9 vCPU-hours."]}}